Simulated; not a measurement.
{"title": "On fluorinated monoclinic HfO₂(-111), with 18.3 F per nm², one Hf atom takes 1 Cl in exchange for the surface's halide", "sort": "ligand exchange", "process": "A model of a step in thermal atomic layer etching. Materials and reagents are varied systematically, so this pair needn't be a known or workable etch.", "surface": "fluorinated monoclinic HfO₂(-111), with 18.3 F per nm². The reacting atom is one of the top Hf atoms, chosen for its bonds to F. As prepared it has 5 F and 3 O as neighbours, of which 1 F is terminal. But the starting surface here is a rebuilt form that a search found, 1.19 eV below the prepared one in r²SCAN+rVV10, in which the Hf atom has already come out onto the surface, 6.3 Å from its site, and has 6 F as neighbours. An O and an F have also traded sites 8 Å from that atom, which gives 0.2 eV of that gain.", "notation": "Each energy is that of its equation's right side less the left, so it's negative where energy is released. What isn't in square brackets is a gas.", "series": [{"series": "On fluorides and fluorinated surfaces, a metal atom takes 1 Cl in exchange for the surface's halide", "what_changes": "the surface", "here": "fluorinated monoclinic HfO₂(-111), with 18.3 F per nm²"}, {"series": "On fluorinated monoclinic HfO₂(-111), with 18.3 F per nm², one Hf atom takes 1 of an anionic ligand in exchange for the surface's halide", "what_changes": "the ligand", "here": "Cl"}, {"series": "On fluorinated monoclinic HfO₂(-111), with 18.3 F per nm², one Hf atom takes one Cl after another", "what_changes": "their number", "here": 1}], "method": {"slab": "The slab was cut from the bulk crystal, with 3 trilayers, of which the lowest is held. Some of the top layer's O were each exchanged for two F, at places that were sought with the learned potential PET-MAD and ranked in r²SCAN+rVV10. That layer is an oxyfluoride, with about a quarter of the F below the surface. Its back has the same ending, which is held too. For this record DFT relaxed all but the 48 held atoms of the slab's 132 (Hf₃₆O₄₈F₄₈), in a periodic cell of 11.87 by 12.09 Å at 114° (1.31 nm²) that is 30 Å high.", "dft": "Plane-wave PAW DFT in our DFT code, with a cutoff of 570 eV (around which the plane waves fade out), the Γ point alone, Gaussian smearing of 0.02 eV and a dipole correction. Each gas is one molecule in a box, at the same cutoff. Structures were converged on r²SCAN+rVV10's own forces, to 0.03 eV/Å unless a doubt says otherwise, by our optimiser, in which a learned potential only chooses the next point. Each energy is then a single point with a search for lower electronic states, magnetic ones included. The values in HSE06-D3(BJ), rev-vdW-DF2, RPBE and ωB97M-V are such single points on r²SCAN+rVV10's structures, and not those methods' own minima or saddles. RPBE has no dispersion term, so can put a state that dispersion binds, as it does a large adsorbed molecule, far too high.", "search": "Each changed surface was searched with the potential PET-MAD-S 1.6, learned from r²SCAN without spin, with D3(BJ) added, in 480 to 816 relaxations from random starts, short hot dynamics, ligands placed anew and hops of anions. Only forms in which every ligand is whole and bonded to the reacting atom, and no other metal atom has moved by over 1.6 Å, were counted. Those counts include a deeper search, from new starts and with more moves of anions, for the starting surface, the surface with 1 Cl on its Hf atom and 1 F fewer and the surface without its Hf atom and 4 F. The prepared surface stays the start unless DFT puts another form over 0.1 eV lower. A further search began from a form of the state before that DFT had relaxed. More starts were then made from these states' forms and their relatives' (with other ligands, or more or fewer, on this slab or a like one), and most were first relaxed and ranked with a second learned potential. Such a start led DFT to the given form of [the starting surface], [the surface with 1 Cl on its Hf atom and 1 F fewer] and [the surface without its Hf atom and 4 F]. This record's counts and times leave out that ranking, and the starts that weren't kept. Molecules' shapes and spins were searched with the learned potential OrbMol-v2. DFT relaxed the lowest one or few of each, and its own lowest is given. A lower form may exist."}, "known_errors": ["This sort missed our check against the temperatures at which chlorosilanes and TiCl₄ begin to etch fluoride powders, which tests only an order. Over 17 cases, the energy of an atom's whole removal from one flat face in r²SCAN+rVV10 put 28 of 38 like pairs (74%) in the measured order, where the mark was 75% and chance gives 50%. Those cases rest on seven slabs, and no other ligand or sort of surface was tested.", "A search with twice the effort and another seed led DFT to a form of one of the changed surfaces over 0.1 eV lower in 11 of 46 repeated cases (by up to 1.33 eV). Those repeats were made without any deeper search. On halides, slabs with 1.5 to 2.1 times the atoms changed 12 cases' energies by 0.076 eV on average (2.1% of their mean size), and by at most 0.22. VASP, on the same structures and where it found the same total moments, changed 26 cases' energies by 0.035 eV on average (1.3% of their mean size), and by at most 0.18. A finer k-mesh changed 24 cases' energies by 0.007 eV on average (0.2% of their mean size), and by at most 0.08.", "With two or more ligands on the atom, one search alone can miss a far lower form. ", "Molecules and crystals passed our check of the changes between like cases, against measured or tabulated enthalpies, which include the vibrations that these energies lack. r²SCAN+rVV10's mean errors, with their shares of the enthalpies' mean size, were 0.17 eV (5%) for 19 sublimations of halides, 0.10 eV (9%) for 13 gaseous dimers and adducts, 0.31 eV (33%) for 9 gas reactions that each exchange two to four F for Cl (half of it from InF₃ alone) and 0.33 eV (35%) for 4 reactions that form gaseous acetylacetonates. In the first two groups its values mostly lie above the enthalpies. On r²SCAN+rVV10's structures the four shares were 4, 8, 50 and 52% in HSE06-D3(BJ); 11, 10, 39 and 46% in rev-vdW-DF2; 43, 42, 41 and 53% in RPBE; 4, 5, 35 and 24% in ωB97M-V.", "Energies are electronic ones, extrapolated to no smearing, with no zero-point, thermal or entropy terms and no spin–orbit coupling. They hold for this slab and coverage, and the slab's size wasn't varied for this case.", "These are differences between minima. No barrier was calculated, nor any decomposition of the ligands, and each gas is the one written molecule, though some would condense or form larger ones."], "values": [{"quantity": "energy to take up the last ligand from its acid", "definition": "[the starting surface] + HCl → [the surface with 1 Cl on its Hf atom and 1 F fewer] + HF", "eV": {"r²SCAN+rVV10": 0.22, "HSE06-D3(BJ)": 0.13, "rev-vdW-DF2": 0.25, "RPBE": 0.31, "ωB97M-V": 0.2}, "agreement": "The 4 methods with dispersion agree on the sign, and span 0.12 eV, or 55% of r²SCAN+rVV10's value. RPBE, without dispersion, has the same sign as r²SCAN+rVV10."}, {"quantity": "energy for the atom to leave with its ligands", "definition": "[the surface with 1 Cl on its Hf atom and 1 F fewer] → [the surface without its Hf atom and 4 F] + HfF₃Cl", "eV": {"r²SCAN+rVV10": 2.74, "HSE06-D3(BJ)": 2.58, "rev-vdW-DF2": 2.15, "RPBE": 0.92, "ωB97M-V": 2.84}, "agreement": "The 4 methods with dispersion agree on the sign, and span 0.69 eV, or 25% of r²SCAN+rVV10's value. RPBE, without dispersion, has the same sign as r²SCAN+rVV10."}, {"quantity": "energy for the atom to leave as its plain halide", "definition": "[the starting surface] → [the surface without its Hf atom and 4 F] + HfF₄", "eV": {"r²SCAN+rVV10": 2.78, "HSE06-D3(BJ)": 2.59, "rev-vdW-DF2": 2.19, "RPBE": 1.03, "ωB97M-V": 2.87}, "agreement": "The 4 methods with dispersion agree on the sign, and span 0.68 eV, or 24% of r²SCAN+rVV10's value. RPBE, without dispersion, has the same sign as r²SCAN+rVV10."}, {"quantity": "energy of the whole removal from this site", "definition": "[the starting surface] + HCl → [the surface without its Hf atom and 4 F] + HfF₃Cl + HF", "eV": {"r²SCAN+rVV10": 2.96, "HSE06-D3(BJ)": 2.71, "rev-vdW-DF2": 2.4, "RPBE": 1.23, "ωB97M-V": 3.04}, "agreement": "The 4 methods with dispersion agree on the sign, and span 0.64 eV, or 22% of r²SCAN+rVV10's value. RPBE, without dispersion, has the same sign as r²SCAN+rVV10."}, {"quantity": "energy to take up the last ligand from another reagent", "definition": "[the starting surface] + SiCl₄ → [the surface with 1 Cl on its Hf atom and 1 F fewer] + SiFCl₃", "eV": {"r²SCAN+rVV10": -0.32, "HSE06-D3(BJ)": -0.31, "rev-vdW-DF2": -0.23, "RPBE": -0.15, "ωB97M-V": -0.32}, "agreement": "The 4 methods with dispersion agree on the sign, and span 0.09 eV, or 28% of r²SCAN+rVV10's value. RPBE, without dispersion, has the same sign as r²SCAN+rVV10."}, {"quantity": "energy of the whole removal from this site by that reagent", "definition": "[the starting surface] + SiCl₄ → [the surface without its Hf atom and 4 F] + HfF₃Cl + SiFCl₃", "eV": {"r²SCAN+rVV10": 2.41, "HSE06-D3(BJ)": 2.27, "rev-vdW-DF2": 1.92, "RPBE": 0.77, "ωB97M-V": 2.52}, "agreement": "The 4 methods with dispersion agree on the sign, and span 0.60 eV, or 25% of r²SCAN+rVV10's value. RPBE, without dispersion, has the same sign as r²SCAN+rVV10."}], "states": {"about": "All of these are r²SCAN+rVV10's, unless a key names another method. An atom's number is its place in the cell, and a bonded neighbour is any atom within about 1.3 times the sum of the covalent radii. A slab's gap and edges are those of the whole thin slab at its k-points, surface states and underside included, so they aren't the material's own. Where a molecule has no bound empty level, its LUMO is a state of its box. The dipole is the whole cell's, and is positive where its positive end is on top. Numbers differ from state to state. Positions are those of the reacting atom, its ligands and their bonded neighbours, or of the atoms around a vacancy, with the vacuum along +z.", "each": [{"state": "the starting surface", "formula": "Hf₃₆O₄₈F₄₈", "other_starts_relaxed_by_dft_lie_higher_by_eV": [0.22, 0.35, 0.62, 0.67, 0.68, 0.76, 0.77, 0.9, 1.19], "bonded_neighbours_Å": {"Hf112": "F127 1.88, F131 1.89, F95 1.89, F125 2.19, F130 2.20, F128 2.22"}, "bonds_that_tie_it_to_the_surface_Å": {"Hf112": [2.19, 2.2, 2.22]}, "bader_charges_e": {"Hf112": 2.85}, "gap_eV": {"r²SCAN+rVV10": 5.09, "HSE06-D3(BJ)": 6.27}, "band_edges_from_the_vacuum_eV": {"r²SCAN+rVV10": {"highest_filled": -9.91, "lowest_empty": -4.83}, "HSE06-D3(BJ)": {"highest_filled": -10.78, "lowest_empty": -4.51}}, "dipole_e_Å": -0.24, "positions_Å": "F95 0.26 -3.77 18.75; Hf112 -0.50 -2.18 18.07; F125 -1.22 -0.74 16.59; F127 -1.98 -1.86 19.19; F128 0.85 -2.43 16.33; F130 -1.84 -3.41 16.84; F131 0.70 -0.86 18.68"}, {"state": "the surface with 1 Cl on its Hf atom and 1 F fewer", "formula": "Hf₃₆O₄₈ClF₄₇", "other_starts_relaxed_by_dft_lie_higher_by_eV": [0.22, 0.22, 0.36, 0.37, 0.68, 1.39, 1.53, 1.69, 1.89], "bonded_neighbours_Å": {"Hf111": "F126 1.88, F130 1.88, F129 2.19, F124 2.19, F127 2.21, Cl132 2.34"}, "bonds_that_tie_it_to_the_surface_Å": {"Hf111": [2.19, 2.19, 2.21]}, "ligands'_bonds_to_metal_atoms_Å": ["Cl: Cl132–Hf111 2.34"], "rise_from_its_starting_place_Å": 0.0, "bader_charges_e": {"Hf111": 2.77, "Cl132": -0.63}, "gap_eV": {"r²SCAN+rVV10": 4.0, "HSE06-D3(BJ)": 5.0}, "band_edges_from_the_vacuum_eV": {"r²SCAN+rVV10": {"highest_filled": -8.84, "lowest_empty": -4.85}, "HSE06-D3(BJ)": {"highest_filled": -9.52, "lowest_empty": -4.53}}, "dipole_e_Å": -0.26, "positions_Å": "Hf111 -0.49 -2.18 18.07; F124 -1.22 -0.74 16.58; F126 -1.99 -1.83 19.15; F127 0.84 -2.42 16.33; F129 -1.83 -3.40 16.84; F130 0.67 -0.82 18.64; Cl132 0.46 -4.09 19.03"}, {"state": "HCl", "formula": "HCl", "bonded_neighbours_Å": {"H1": "Cl2 1.28"}, "bader_charges_e": {"H1": 0.29, "Cl2": -0.29}}, {"state": "HF", "formula": "HF", "bonded_neighbours_Å": {"H1": "F2 0.92"}, "bader_charges_e": {"H1": 0.72, "F2": -0.72}}, {"state": "the surface without its Hf atom and 4 F", "formula": "Hf₃₅O₄₈F₄₄", "other_starts_relaxed_by_dft_lie_higher_by_eV": [0.29, 0.32, 0.35, 0.35, 0.69, 0.93, 1.0, 1.0, 1.02, 1.18], "bonded_neighbours_Å": {"F124": "Hf105 1.89", "F126": "Hf111 1.89", "F121": "Hf103 1.89", "Hf105": "F124 1.89, F100 2.22, O93 2.11, O110 2.14, O88 2.18, O86 2.21, O80 2.23", "F123": "Hf106 1.90", "Hf112": "F127 1.87, F116 2.10, F99 2.22, F113 2.43, O85 2.05, O110 2.12, O88 2.14", "Hf106": "F123 1.90, F119 2.18, O89 2.10, O108 2.12, O85 2.14, O91 2.23, O79 2.27"}, "gap_eV": {"r²SCAN+rVV10": 5.04, "HSE06-D3(BJ)": 6.23}, "dipole_e_Å": -0.01, "positions_Å": "Hf105 -3.50 9.35 14.50; Hf106 2.61 13.06 14.53; Hf112 -0.61 10.79 15.18; F121 -6.46 10.78 16.63; F123 2.82 12.85 16.41; F124 -3.72 9.42 16.38; F126 -7.11 7.24 16.94"}, {"state": "HfF₃Cl", "formula": "HfClF₃", "bonded_neighbours_Å": {"Hf1": "F3 1.88, F4 1.88, F2 1.88, Cl5 2.32"}, "bader_charges_e": {"Hf1": 2.69, "F2": -0.69, "F3": -0.69, "F4": -0.69, "Cl5": -0.63}, "homo_lumo_gap_eV": {"r²SCAN+rVV10": 7.18, "HSE06-D3(BJ)": 8.22}, "positions_Å": "Hf1 7.40 7.93 7.47; F2 7.18 8.09 9.33; F3 6.35 6.49 6.87; F4 6.77 9.51 6.66; Cl5 9.63 7.58 6.95"}, {"state": "HfF₄", "formula": "HfF₄", "bonded_neighbours_Å": {"Hf1": "F5 1.89, F2 1.89, F4 1.89, F3 1.89"}, "bader_charges_e": {"Hf1": 2.78, "F5": -0.69}}, {"state": "SiCl₄", "formula": "SiCl₄", "bonded_neighbours_Å": {"Si1": "Cl3 2.02, Cl2 2.02, Cl5 2.02, Cl4 2.02"}, "bader_charges_e": {"Si1": 3.03, "Cl5": -0.76}}, {"state": "SiFCl₃", "formula": "SiCl₃F", "bonded_neighbours_Å": {"Si1": "F2 1.57, Cl3 2.01, Cl4 2.01, Cl5 2.01"}, "bader_charges_e": {"Si1": 3.14, "F2": -0.86, "Cl5": -0.76}}]}, "run_times": ["r²SCAN+rVV10 relaxation in our DFT code, with the learned potential PET-MAD choosing the steps, 36 runs (127 to 132 atoms): 49 to 262 s each on 16 vCPUs (AMD EPYC, AMD EPYC 9755, Intel Xeon).", "r²SCAN+rVV10 single point in our DFT code, with a search for lower electronic states, 36 runs (127 to 132 atoms): 107 to 620 s each on 16 vCPUs (AMD EPYC, AMD EPYC 9755, Intel Xeon).", "search for low forms with the learned potential PET-MAD and D3(BJ), 8 runs (127 to 132 atoms): 834 to 7,821 s each on 16 vCPUs (AMD EPYC, Intel Xeon).", "search for low forms with the learned potential PET-MAD and D3(BJ), 3 runs (132 atoms): 2,048 to 3,143 s each on 32 vCPUs (AMD EPYC, Intel Xeon).", "rev-vdW-DF2 single point in our DFT code, with a search for lower electronic states, 4 runs (127 to 132 atoms): 71 to 173 s each on 16 vCPUs (AMD EPYC, AMD EPYC 9755).", "RPBE single point in our DFT code, with a search for lower electronic states, 4 runs (127 to 132 atoms): 51 to 153 s each on 16 vCPUs (AMD EPYC, AMD EPYC 9755).", "HSE06-D3(BJ) single point in our DFT code, with a search for lower electronic states, 4 runs (127 to 132 atoms): 23 to 26 s each on one H100.", "ωB97M-V single point in our DFT code, with a search for lower electronic states, 4 runs (127 to 132 atoms): 56 to 65 s each on one H100.", "search for a molecule's low forms with the learned potential OrbMol-v2, 6 runs (2 to 5 atoms): 9 to 18 s each on 8 vCPUs (AMD EPYC, Intel Xeon).", "r²SCAN+rVV10 relaxation of a molecule in our DFT code, with the learned potential OrbMol-v2 choosing the steps, 6 runs (2 to 5 atoms): 12 to 26 s each on 16 vCPUs (AMD EPYC).", "r²SCAN+rVV10 single point of a molecule in our DFT code, with a search for lower electronic states, 6 runs (2 to 5 atoms): 31 to 66 s each on 8 vCPUs (AMD EPYC).", "rev-vdW-DF2 single point of a molecule in our DFT code, with a search for lower electronic states, 6 runs (2 to 5 atoms): 18 to 26 s each on 8 vCPUs (AMD EPYC).", "RPBE single point of a molecule in our DFT code, with a search for lower electronic states, 6 runs (2 to 5 atoms): 9 to 14 s each on 8 vCPUs (AMD EPYC).", "HSE06-D3(BJ) single point of a molecule in our DFT code, with a search for lower electronic states, 4 runs (2 to 5 atoms): 17 to 28 s each on 8 vCPUs (AMD EPYC).", "ωB97M-V single point of a molecule in our DFT code, with a search for lower electronic states, 4 runs (2 to 5 atoms): 60 to 99 s each on 8 vCPUs (AMD EPYC).", "HSE06-D3(BJ) single point of a molecule in our DFT code, with a search for lower electronic states, 2 runs (5 atoms): 11 to 14 s each on one H200.", "ωB97M-V single point of a molecule in our DFT code, with a search for lower electronic states, 2 runs (5 atoms): 16 to 17 s each on one H100."]}